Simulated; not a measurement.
{"formula": "Na2B29", "space_group": "Imm2", "property": "optical response and colour of a metal", "method": {"name": "r²SCAN", "program": "dft", "known_error": "In our tests on 21 metals, its reflectance near 633 nm missed the measured one by 4 percentage points in the median, but by 19 to 28 in copper, TiN and AuAl₂, and in an earlier test by 38 in VN."}, "notes": ["The spectrum is that of independent particles, without local fields or spin–orbit coupling. The free electrons' damping isn't calculated, but taken as 0.1 eV. The transitions between bands are smeared by 0.1 eV, and their lifetimes, which would smooth peaks and dips, are left out.", "A reflectance is a flat surface's at normal incidence, and the colour is that of its mirror reflection in daylight. They and ε are means over polarisations. The film is free-standing and has that mean ε, and the sunlight is AM1.5G. The sphere is far smaller than the wavelength, and a value for a range is a mean over photon energy.", "The lowest plasmon is taken as the first energy at which ε₁ rises through zero with an ε₂ under 2, or under 5 if that zero is sharp."], "structure": {"cell": {"a": 5.809, "b": 10.323, "c": 8.309}, "sites": [["Na", "2a", 0, 0, 0], ["Na", "2b", 0, 0.5, 0.3045], ["B", "2a", 0, 0, 0.4158], ["B", "4d", 0, 0.0838, 0.7005], ["B", "4d", 0, 0.1013, 0.2719], ["B", "4d", 0, 0.1536, 0.5022], ["B", "4d", 0, 0.3463, 0.8242], ["B", "4d", 0, 0.3712, 0.0269], ["B", "4d", 0, 0.416, 0.6234], ["B", "8e", 0.1603, 0.3033, 0.4958], ["B", "8e", 0.1616, 0.1964, 0.8241], ["B", "8e", 0.2471, 0.169, 0.6201], ["B", "8e", 0.2467, 0.3293, 0.7002]], "relaxed_in": "r²SCAN", "starting_structure": "a measured one from the Crystallography Open Database"}, "values": {"unscreened_plasma_energy_of_free_electrons_eV": 1.94, "least_unscreened_plasma_energy_over_polarisations_eV": 1.5, "polarisation_of_plasmon_and_onset": "along a", "lowest_plasmon_eV": null, "interband_onset_eV": null, "reflectance_percent": {"450 nm": 26, "550 nm": 25, "633 nm": 24, "650 nm": 24}, "permittivity_at_633_nm": {"ε1": 7.6, "ε2": 2.9}, "interband_ε2": {"0.5 eV": 16, "0.75 eV": 3.7, "1 eV": 2.4, "1.25 eV": 2.5, "1.5 eV": 2.3, "2 eV": 2.8, "3 eV": 4.3, "5 eV": 6.1}, "colour_CIELAB": {"L*": 57, "a*": -2, "b*": -3, "C*": 3}, "sunlight_absorbed_by_an_opaque_piece_percent": 73, "daylight_through_a_10_nm_film_percent": 67, "width_of_hyperbolic_range_eV": 0.21, "absorption_of_a_small_sphere_in_water_um2_per_um3": {"400 to 700 nm": 6.0, "700 to 1350 nm": 5.7}, "mean_interband_ε2_from_800_to_2500_nm": 3.9}, "ground_state": {"method": "r²SCAN", "program": "dft", "energy_above_hull_meV_per_atom": 60, "magnetic_order": "none"}, "notes_on_the_results": {"notes": ["The free electrons' plasma energy is 1.94 eV (2.4 along a, 1.8 along b and 1.5 along c). The plasmon is given for light polarised along a, where the crystal conducts best. That polarisation's ε₁ first rises through zero at 1.10 eV, but with an ε₂ of 3.9 that is too damped to count as a plasmon. With such a loss a zero counts only if its width is under a fifth of its energy, and this one's width is 0.51 eV. That polarisation has no plasmon up to 21 eV.", "For light polarised along a, the ε₂ of the transitions between bands is already over 1 at 0.3 eV, the lowest energy that is looked at, so no onset is given.", "At 633 nm, depending on the polarisation, it reflects 18% along a, 25% along b and 28% along c, a contrast of 9 points by the unrounded values.", "Between 0.5 and 5 eV, a small sphere of it in water absorbs with its most prominent peak at 0.97 eV, where its cross-section for each volume is 9.5 μm² per μm³ and ε is −2.7 + 4.4i for the polarisation that absorbs most. By 5 eV that cross-section has risen further, to 19. The sphere's plasmon needs ε₁ near −3.5 and a small ε₂.", "From 0.66 eV to 0.87 eV the crystal is hyperbolic: ε₁ is negative for one polarisation and positive for another, and in both larger in size than ε₂. The loss matters least at 0.72 eV, where ε is −13 + 7.8i along a, −3.0 + 4.5i along b and 4.7 + 2.9i along c. Its lower end is set by the positive ε₁, and just beyond it ε is 3.1 + 3.5i along c. Its upper end is set by the negative ε₁, and just beyond it ε is −5.1 + 5.2i along a.", "The remaining notes are on the crystal's structure and ground state.", "The crystal's relaxation began in space group Cm with 31 atoms in the primitive cell, and ended within 0.03 Å of the higher symmetry of space group Imm2."]}, "run_times": {"this_property": ["r²SCAN single point with independent-particle optics (31 atoms, 288 k-points, 91 empty bands): 12 min on 16 vCPUs (AMD EPYC)."]}}